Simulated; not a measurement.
{"formula": "CsBC3BrF9", "space_group": "P2_13", "property": "relaxed structure and formation energy", "method": {"name": "r²SCAN", "program": "dft", "known_error": "On oxides and halides in our tests, it missed measured formation enthalpies by 0.07 eV per atom and volumes by 1% on average. Its competing phases and elements may have used any of our builds. Put on one zero, their energies agreed within 0.13 meV per atom in nine of ten, but about one magnetic run in fifty ended in another state."}, "notes": ["A learned potential took the relaxation's first steps, and DFT finished it. No distortion of lower symmetry was looked for, except any that an order of spins or orbitals brings, so the crystal may be unstable against one.", "The hull is built from a list of measured and predicted phases of these elements, in the same method. Most of those were relaxed by a learned potential and then loosely by DFT, which in a few left the potential's cell as it was.", "A label such as F1 counts that element's sites, in the structure's order.", "The gap of a halide in r²SCAN is typically 25 to 35% too narrow, by our tests."], "structure": {"cell": {"a": 9.842}, "sites": [["Cs", "4a", 0.048, 0.048, 0.048], ["B", "4a", 0.5096, 0.5096, 0.5096], ["C", "12b", 0.0129, 0.9278, 0.6433], ["Br", "4a", 0.6297, 0.6297, 0.6297], ["F", "12b", 0.0094, 0.7361, 0.9507], ["F", "12b", 0.051, 0.3054, 0.8472], ["F", "12b", 0.0933, 0.193, 0.3599]], "relaxed_in": "r²SCAN", "before_relaxation": {"source": "a measured one from the Crystallography Open Database", "space_group": "P2_13", "cell": {"a": 9.9}, "sites": [["Cs", "4a", 0.0433, 0.0433, 0.0433], ["B", "4a", 0.5123, 0.5123, 0.5123], ["C", "12b", 0.0161, 0.9282, 0.6441], ["Br", "4a", 0.6306, 0.6306, 0.6306], ["F", "12b", 0.0049, 0.727, 0.9535], ["F", "12b", 0.0385, 0.3042, 0.85], ["F", "12b", 0.0836, 0.1894, 0.3588]]}}, "values": {"formation_energy_eV_per_atom": -1.772, "energy_above_hull_meV_per_atom": 368, "cohesive_energy_eV_per_atom": 4.37, "band_gap_eV": 6.69, "gap_is_direct": true, "least_direct_gap_eV": 6.69, "density_g_per_cm3": 3.0, "volume_Å3_per_atom": 15.89, "magnetic_order": "none", "dimensions_of_bonding": 3, "is_polar": false, "nearest_neighbours_Å": {"C–F": 1.36, "B–C": 1.63, "B–Br": 2.05, "Cs–F": 3.21}, "neighbours": {"Cs": "9 F (3 at 3.21, 3 at 3.24 and 3 at 3.41 Å) and 3 Br at 3.71 Å [3 more F at 3.87 Å]", "B": "3 C at 1.63 Å and 1 Br at 2.05 Å", "C": "3 F at 1.36 Å and 1 B at 1.63 Å", "Br": "1 B at 2.05 Å and 3 Cs at 3.71 Å", "F1, F2 and F3": "1 C at 1.36 Å and 1 Cs at 3.21 to 3.41 Å"}, "lowest_mixture_of_other_formulas": [{"formula": "CF4", "space_group": "C2/c", "share_of_atoms": 0.417, "formation_energy_eV_per_atom": -2.006, "structure_is_from": "the Materials Project"}, {"formula": "CsBF4", "space_group": "Pnma", "share_of_atoms": 0.4, "formation_energy_eV_per_atom": -3.261, "structure_is_from": "the Materials Project"}, {"formula": "C", "share_of_atoms": 0.117}, {"formula": "Br2", "share_of_atoms": 0.067}], "energy_above_that_mixture_meV_per_atom": 368}, "measured": ["Measured at 294 K: a = 9.900 Å (Inorganic Chemistry, 1999; COD 4322242). The relaxed volume is 1.8% smaller. In the measured cell, the relaxed fractional coordinates put every atom within 0.13 Å of its measured place. One C atom's 3 nearest F in the measured crystal lie at a mean of 1.31 Å, and in the relaxed one the same atoms lie at a mean of 1.36 Å. Either the calculation or the measurement may be at fault, since published coordinates are often much less sure than the cell."], "notes_on_the_results": {"notes": ["The formation energy is relative to bcc Cs, α-rhombohedral B, graphite, solid Br₂ and F₂ molecules.", "No other structure of this formula was found to lie lower.", "No moments survive from a start with parallel spins.", "The band gap is direct, at Γ. The valence bands are as high at X, to within 0.01 eV."]}, "run_times": {"relaxation_and_ground_state": ["The learned potential PET-MAD, first guess at the structure, which DFT may not use (60 atoms): 19 s on 4 vCPUs (AMD EPYC).", "r²SCAN single point, 2 runs (60 atoms): 20 s (3×3×3 k-mesh, spin-polarised) and 29 s (54 k-points) on 16 vCPUs (AMD EPYC).", "r²SCAN relaxation (60 atoms, 3×3×3 k-mesh, 6 steps): 23 s on 16 vCPUs (AMD EPYC).", "r²SCAN single point with band energies, 2 runs (60 atoms, 3×3×3 k-mesh): 32 s (bands at 18 k-points) and 42 s (bands at 19 k-points) on 16 vCPUs (AMD EPYC).", "Together these used 40 vCPU-minutes."]}}